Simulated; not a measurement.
{"formula": "TlInMo2O8", "space_group": "Pnma", "property": "band gap", "method": {"name": "HSE06, without phonons or spin–orbit coupling, but for the values that name the coupling", "program": "dft"}, "notes": ["HSE06's band edges were sought on its k-mesh, at points where the ground state's bands lie at or near their edges, and where its own levels pointed to a narrower gap. So a place that symmetry doesn't fix is usually taken from those bands, and is only rough.", "The change that spin–orbit coupling makes to the gap is from HSE06 made self-consistent with it.", "Coordinates of k are in the reciprocal axes of the conventional cell."], "values": {"band_gap_eV": 4.89, "gap_type": "indirect", "valence_top_at": "Γ", "conduction_bottom_at": "near k = (0, 0.46, 0)", "least_direct_gap_eV": 5.01, "least_direct_gap_at": "near k = (0, 0.43, 0.11)", "band_gap_with_spin_orbit_eV": 4.88, "least_direct_gap_with_spin_orbit_eV": 5.0}, "structure": {"cell": {"a": 15.113, "b": 5.873, "c": 8.946}, "sites": [["Tl", "4c", 0.1254, 0.25, 0.0675], ["In", "4c", 0.3885, 0.25, 0.192], ["Mo", "4c", 0.2182, 0.25, 0.4966], ["Mo", "4c", 0.4641, 0.25, 0.7874], ["O", "4c", 0.1374, 0.25, 0.3612], ["O", "4c", 0.3218, 0.25, 0.4014], ["O", "4c", 0.3607, 0.25, 0.7067], ["O", "4c", 0.4572, 0.25, 0.984], ["O", "8d", 0.0231, 0.0048, 0.7786], ["O", "8d", 0.2027, 0.5024, 0.605]], "relaxed_in": "r²SCAN", "starting_structure": "a calculated one from the Materials Project"}, "ground_state": {"method": "r²SCAN", "program": "dft", "energy_above_hull_meV_per_atom": 0, "band_gap_eV": 4.07, "band_gap_with_spin_orbit_eV": 4.06, "magnetic_order": "none"}, "notes_on_the_results": {"on_the_method": {"known_error": "In our tests on 35 oxides of early transition metals to which it gave over 4 eV, HSE06's gap was always wider than the measured one, mostly an edge of absorption, by 1.0 eV on average."}}, "run_times": {"this_property": ["HSE06 single point with band energies, 2 runs (48 atoms): 25 s (6 k-points, bands at 2 k-points) and 48 s (8 k-points, bands at 6 k-points) on 32 vCPUs (AMD EPYC).", "HSE06+SOC single point with band energies (48 atoms, 6 k-points, bands at 2 k-points): 2.9 min on 32 vCPUs (AMD EPYC).", "Together these used 2.2 vCPU-hours."]}}